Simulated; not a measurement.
{"formula": "AgBiNpS4", "space_group": "Imma", "property": "band gap", "method": {"name": "HSE06, without phonons or spin–orbit coupling", "program": "dft", "known_error": "We have no test on such magnets, and in our tests on four magnetic dioxides of actinides HSE06 missed the measured gap by 0.3 eV on average."}, "notes": ["Whether the gap is direct is judged in the zone of the magnetic cell, which is twice as large as the crystal's primitive cell and folds its bands.", "Spin–orbit coupling, which is left out, splits a partly filled f shell, and may change this gap markedly.", "The remaining notes are on the crystal's structure and ground state.", "A partly filled 5f shell has several states in r²SCAN, and a calculation can end in one that is up to 0.1 eV per atom above the lowest, with another gap and another ranking of the magnetic orders.", "The ground state's moments on neptunium are the spins alone, without the orbital moments that spin–orbit coupling brings. The real moments on neptunium, and their order, may be quite different, or they may vanish.", "r²SCAN puts the filled 5f levels of neptunium too high and the empty ones too low, so the real gap may be much wider than r²SCAN's.", "r²SCAN+rVV10 can choose the wrong magnetic order, or give one to a crystal that really has none."], "caution": "The crystal's structure or ground state is in some doubt; see the notes after the results.", "structure": {"cell": {"a": 7.892, "b": 8.054, "c": 11.335}, "sites": [["Ag", "4e", 0, 0.25, 0.626], ["Bi", "4c", 0.25, 0.25, 0.25], ["Np", "4a", 0, 0, 0], ["S", "8h", 0, 0.0024, 0.2358], ["S", "8i", 0.2318, 0.25, 0.0025]], "relaxed_in": "r²SCAN+rVV10", "starting_structure": "a calculated one from the Alexandria database"}, "values": {"band_gap_eV": 1.62, "gap_type": "indirect", "least_direct_gap_eV": 1.71, "band_gap_with_spin_orbit_eV": null}, "ground_state": {"method": "r²SCAN+rVV10", "program": "dft", "energy_above_hull_meV_per_atom": 20, "band_gap_eV": 0.69, "band_gap_with_spin_orbit_eV": 0.69, "magnetic_order": "antiferromagnetic"}, "notes_on_the_results": {"notes": ["HSE06 with spin–orbit coupling isn't set up here for magnets. The change that the coupling makes in r²SCAN+rVV10 would leave a gap of 1.62 eV, but what it does to this partly filled shell there needn't hold in HSE06.", "The remaining notes are on the crystal's structure and ground state.", "The ground state's band edges weren't searched for again with spin–orbit coupling, so its gap with that may be too wide."]}, "run_times": {"this_property": ["HSE06 single point with band energies, 2 runs (28 atoms, 15 k-points, bands at 7 k-points, spin-polarised): 21 to 29 min each on 32 vCPUs (Intel Xeon).", "PBEsol+U single point, with its SCF unconverged (28 atoms, 4 k-points, spin-polarised): 3.5 min on 4 vCPUs (Intel Xeon).", "PBEsol+U single point, 2 runs (28 atoms, 4 k-points, spin-polarised): 24 s to 10 min each on 4 vCPUs (Intel Xeon).", "PBEsol+U search for the lowest filling of the orbitals (28 atoms, 4 k-points, spin-polarised, light settings): 7.3 min on 4 vCPUs (Intel Xeon).", "Together these used 28 vCPU-hours."]}}